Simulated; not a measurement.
{"formula": "Zr6In2S", "space_group": "Fm-3m", "property": "band gap under pressure", "method": {"name": "r²SCAN, from cells of slightly less and more volume with the shape and atoms relaxed, at 0 K", "program": "dft", "known_error": "In our tests of r²SCAN on nine mostly stiff crystals without moments, the gap's dE/d ln V was on average 1.0 eV from the measured one and its dE/dP 7 meV per GPa, though a soft crystal's error per GPa can be many times that."}, "notes": ["The remaining notes are on the crystal's structure and ground state.", "In an intermetallic compound, boride, carbide or silicide of a transition metal, the gap in r²SCAN can be too wide as well as too narrow."], "caution": "Some of these results are doubtful; see the notes after them.", "values": {"gap_slope_with_pressure_meV_per_GPa": -3.0, "gap_slope_with_log_volume_eV": 0.32, "least_direct_gap_slope_with_log_volume_eV": 0.2, "hydrostatic_bulk_modulus_GPa": 105}, "structure": {"cell": {"a": 9.305}, "sites": [["Zr", "24e", 0.2671, 0, 0], ["In", "8c", 0.25, 0.25, 0.25], ["S", "4a", 0, 0, 0]], "relaxed_in": "r²SCAN", "starting_structure": "a calculated one from the Alexandria database"}, "ground_state": {"method": "r²SCAN", "program": "dft", "energy_above_hull_meV_per_atom": 76, "band_gap_eV": 0.09, "magnetic_order": "none"}, "notes_on_the_results": {"notes": ["With 1% less and more volume (steps of 0.01 in ln V), and the shape and atoms relaxed, the pressure changes by +1.07 and −1.02 GPa, which is a bulk modulus of 105 GPa.", "The r²SCAN gap changes by −3 meV when squeezed and by +3 meV when stretched, so dE/d ln V is 0.32 eV and dE/dP is −3.0 meV per GPa.", "The least direct gap changes by −2 meV when squeezed and by +2 meV when stretched, so its dE/d ln V is 0.20 eV and its dE/dP is −1.9 meV per GPa.", "A slope of under 1 eV in the volume is within the method's error, so even its sign is unsure."]}, "run_times": {"this_property": ["r²SCAN relaxation in a fixed cell, 3 runs (9 atoms, 6×6×6 k-mesh): from 12 s (3 steps) to 14 s (2 steps) on 4 vCPUs (Intel Xeon), summing to 39 s.", "r²SCAN single point with band energies, 3 runs (9 atoms, 5×5×5 k-mesh, bands at 31 k-points): 6 s each on 4 vCPUs (Intel Xeon), summing to 18 s.", "Together these used 3.8 vCPU-minutes."]}}